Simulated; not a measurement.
{"series": "On surfaces of ZrF₄, a metal atom takes 4 I in exchange for the surface's halide", "what_changes": "the face or the site", "about": "These values are gathered from the members' own records, and the series may have further members that aren't given here. A pair of members is compared in the methods that have both. The methods disagree on it if two put it in opposite orders, each by more than any stated margin, and it's otherwise too close to tell if one is within that margin. Signs are counted likewise. A percentage is null where the mean size is within the margin. Agreement between methods doesn't show that they're right.", "quantities": [{"quantity": "the energy to take up the last ligand from its acid, in eV", "methods_and_checks": ["A model of a step in thermal atomic layer etching. Materials and reagents are varied systematically, so this pair needn't be a known or workable etch. Each value is the energy of its equation's right side less the left, so a large positive one is a very unfavourable step. What isn't in square brackets is a gas. Each gas is the one written molecule, though some would condense or form dimers, as those of Al and Ga do strongly. Plane-wave PAW DFT, with no zero-point terms. Learned potentials proposed the structures, r²SCAN+rVV10 converged them, and any other method is a single point on those. RPBE has no dispersion term, so can put a state that dispersion binds, as it does a large adsorbed molecule, far too high. This sort missed our check against the temperatures at which chlorosilanes and TiCl₄ begin to etch fluoride powders, which tests only an order. Over 17 cases, the energy of an atom's whole removal from one flat face in r²SCAN+rVV10 put 28 of 38 like pairs (74%) in the measured order, where the mark was 75% and chance gives 50%. Those cases rest on seven slabs, and no other ligand or sort of surface was tested. With two or more ligands on the atom, one search alone can miss a far lower form. "], "members": [{"member": "amorphous ZrF₄", "note": "[Zr with 3 I] + HI → [Zr with 4 I] + HF. With 3 I, a form with a ligand on a neighbouring atom may lie lower. With 3 I, the Zr atom has moved 2.6 Å from its site. With 4 I, the Zr atom has moved 2.7 Å from its site. With 4 I, a ligand is mainly bonded to a neighbouring Zr atom. Its own record lists a doubt.", "r²SCAN+rVV10": 0.74, "HSE06-D3(BJ)": 0.52, "rev-vdW-DF2": 0.73, "ωB97M-V": 0.75}, {"member": "β-ZrF₄(-111)", "note": "[Zr with 3 I] + HI → [Zr with 4 I] + HF. With 3 I, a form with a ligand on a neighbouring atom may lie lower. With 4 I, the Zr atom has moved 2.9 Å from its site, and is already partly removed. By DFT, the surface with 4 I on its Zr atom and 4 F fewer is metastable by about 0.3 eV.", "r²SCAN+rVV10": 0.91, "HSE06-D3(BJ)": 0.54, "rev-vdW-DF2": 0.63, "RPBE": -0.13, "ωB97M-V": 0.97}, {"member": "β-ZrF₄(100)", "note": "[Zr with 3 I] + HI → [Zr with 4 I] + HF. With 3 I, a form with a ligand on a neighbouring atom may lie lower. With 3 I, a ligand is mainly bonded to a neighbouring Zr atom. With 4 I, a form with a ligand on a neighbouring atom may lie lower. With 4 I, 1 I lies under the surface, and no way there was calculated. So that state's energy isn't that of binding on top.", "r²SCAN+rVV10": 1.09, "HSE06-D3(BJ)": 0.76, "rev-vdW-DF2": 0.79, "RPBE": 0.38, "ωB97M-V": 1.16}, {"member": "β-ZrF₄(100) with one added ZrF₄ unit", "note": "[Zr with 3 I] + HI → [Zr with 4 I] + HF. It starts from a rebuilt surface, 0.06 eV below the prepared one in r²SCAN+rVV10, in which the Zr atom has 6 F as neighbours. HSE06-D3(BJ), rev-vdW-DF2 and above all RPBE put the prepared surface below the rebuilt one, which shifts their values wherever only one side is rebuilt. With 3 I, a form with a ligand on a neighbouring atom may lie lower. With 3 I, 1 of the surface's own F has gone to a new site, and that state's energy includes this, on which the methods can differ much. With 4 I, a form with a ligand on a neighbouring atom may lie lower. With 4 I, the Zr atom has moved 3.7 Å from its place in the rebuilt surface, and is already partly removed.", "r²SCAN+rVV10": 0.64, "HSE06-D3(BJ)": 0.33, "rev-vdW-DF2": 0.52, "RPBE": 0.17, "ωB97M-V": 0.66}]}, {"quantity": "the energy for the atom to leave with its ligands, in eV", "methods_and_checks": ["A model of a step in thermal atomic layer etching. Materials and reagents are varied systematically, so this pair needn't be a known or workable etch. Each value is the energy of its equation's right side less the left, so a large positive one is a very unfavourable step. What isn't in square brackets is a gas. Each gas is the one written molecule, though some would condense or form dimers, as those of Al and Ga do strongly. Plane-wave PAW DFT, with no zero-point terms. Learned potentials proposed the structures, r²SCAN+rVV10 converged them, and any other method is a single point on those. RPBE has no dispersion term, so can put a state that dispersion binds, as it does a large adsorbed molecule, far too high. This sort missed our check against the temperatures at which chlorosilanes and TiCl₄ begin to etch fluoride powders, which tests only an order. Over 17 cases, the energy of an atom's whole removal from one flat face in r²SCAN+rVV10 put 28 of 38 like pairs (74%) in the measured order, where the mark was 75% and chance gives 50%. Those cases rest on seven slabs, and no other ligand or sort of surface was tested. With two or more ligands on the atom, one search alone can miss a far lower form. "], "members": [{"member": "amorphous ZrF₄", "note": "[Zr with 4 I] → [vacancy] + ZrI₄. With 4 I, the Zr atom has moved 2.7 Å from its site. With 4 I, a ligand is mainly bonded to a neighbouring Zr atom. Its own record lists a doubt.", "r²SCAN+rVV10": 1.54, "HSE06-D3(BJ)": 1.79, "rev-vdW-DF2": 1.2, "ωB97M-V": 1.61}, {"member": "β-ZrF₄(-111)", "note": "[Zr with 4 I] → [vacancy] + ZrI₄. With 4 I, the Zr atom has moved 2.9 Å from its site, and is already partly removed. By DFT, the surface with 4 I on its Zr atom and 4 F fewer is metastable by about 0.3 eV.", "r²SCAN+rVV10": 1.15, "HSE06-D3(BJ)": 1.5, "rev-vdW-DF2": 0.82, "RPBE": -0.42, "ωB97M-V": 1.23}, {"member": "β-ZrF₄(100)", "note": "[Zr with 4 I] → [vacancy] + ZrI₄. With 4 I, a form with a ligand on a neighbouring atom may lie lower. With 4 I, 1 I lies under the surface, and no way there was calculated. So that state's energy isn't that of binding on top.", "r²SCAN+rVV10": 1.78, "HSE06-D3(BJ)": 1.93, "rev-vdW-DF2": 1.2, "RPBE": -1.12, "ωB97M-V": 1.97}, {"member": "β-ZrF₄(100) with one added ZrF₄ unit", "note": "[Zr with 4 I] → [vacancy] + ZrI₄. It starts from a rebuilt surface, 0.06 eV below the prepared one in r²SCAN+rVV10, in which the Zr atom has 6 F as neighbours. HSE06-D3(BJ), rev-vdW-DF2 and above all RPBE put the prepared surface below the rebuilt one, which shifts their values wherever only one side is rebuilt. With 4 I, a form with a ligand on a neighbouring atom may lie lower. With 4 I, the Zr atom has moved 3.7 Å from its place in the rebuilt surface, and is already partly removed.", "r²SCAN+rVV10": 1.43, "HSE06-D3(BJ)": 1.51, "rev-vdW-DF2": 0.99, "RPBE": -0.52, "ωB97M-V": 1.57}]}, {"quantity": "the energy of the whole removal from this site, in eV", "methods_and_checks": ["A model of a step in thermal atomic layer etching. Materials and reagents are varied systematically, so this pair needn't be a known or workable etch. Each value is the energy of its equation's right side less the left, so a large positive one is a very unfavourable step. What isn't in square brackets is a gas. Each gas is the one written molecule, though some would condense or form dimers, as those of Al and Ga do strongly. Plane-wave PAW DFT, with no zero-point terms. Learned potentials proposed the structures, r²SCAN+rVV10 converged them, and any other method is a single point on those. RPBE has no dispersion term, so can put a state that dispersion binds, as it does a large adsorbed molecule, far too high. This sort missed our check against the temperatures at which chlorosilanes and TiCl₄ begin to etch fluoride powders, which tests only an order. Over 17 cases, the energy of an atom's whole removal from one flat face in r²SCAN+rVV10 put 28 of 38 like pairs (74%) in the measured order, where the mark was 75% and chance gives 50%. Those cases rest on seven slabs, and no other ligand or sort of surface was tested. With two or more ligands on the atom, one search alone can miss a far lower form. "], "members": [{"member": "amorphous ZrF₄", "note": "[surface] + 4 HI → [vacancy] + ZrI₄ + 4 HF. Its own record lists a doubt.", "r²SCAN+rVV10": 4.11, "HSE06-D3(BJ)": 3.47, "rev-vdW-DF2": 3.71, "ωB97M-V": 4.36}, {"member": "β-ZrF₄(-111)", "note": "[surface] + 4 HI → [vacancy] + ZrI₄ + 4 HF.", "r²SCAN+rVV10": 3.89, "HSE06-D3(BJ)": 3.16, "rev-vdW-DF2": 3.34, "RPBE": 1.92, "ωB97M-V": 4.12}, {"member": "β-ZrF₄(100)", "note": "[surface] + 4 HI → [vacancy] + ZrI₄ + 4 HF.", "r²SCAN+rVV10": 4.59, "HSE06-D3(BJ)": 3.84, "rev-vdW-DF2": 3.88, "RPBE": 2.05, "ωB97M-V": 4.87}, {"member": "β-ZrF₄(100) with one added ZrF₄ unit", "note": "[surface] + 4 HI → [vacancy] + ZrI₄ + 4 HF. It starts from a rebuilt surface, 0.06 eV below the prepared one in r²SCAN+rVV10, in which the Zr atom has 6 F as neighbours. HSE06-D3(BJ), rev-vdW-DF2 and above all RPBE put the prepared surface below the rebuilt one, which shifts their values wherever only one side is rebuilt.", "r²SCAN+rVV10": 3.24, "HSE06-D3(BJ)": 2.28, "rev-vdW-DF2": 2.53, "ωB97M-V": 3.5}]}, {"quantity": "the energy to take up the last ligand from another reagent, in eV", "methods_and_checks": ["A model of a step in thermal atomic layer etching. Materials and reagents are varied systematically, so this pair needn't be a known or workable etch. Each value is the energy of its equation's right side less the left, so a large positive one is a very unfavourable step. What isn't in square brackets is a gas. Each gas is the one written molecule, though some would condense or form dimers, as those of Al and Ga do strongly. Plane-wave PAW DFT, with no zero-point terms. Learned potentials proposed the structures, r²SCAN+rVV10 converged them, and any other method is a single point on those. RPBE has no dispersion term, so can put a state that dispersion binds, as it does a large adsorbed molecule, far too high. This sort missed our check against the temperatures at which chlorosilanes and TiCl₄ begin to etch fluoride powders, which tests only an order. Over 17 cases, the energy of an atom's whole removal from one flat face in r²SCAN+rVV10 put 28 of 38 like pairs (74%) in the measured order, where the mark was 75% and chance gives 50%. Those cases rest on seven slabs, and no other ligand or sort of surface was tested. With two or more ligands on the atom, one search alone can miss a far lower form. "], "members": [{"member": "amorphous ZrF₄", "note": "[Zr with 3 I] + SiI₄ → [Zr with 4 I] + SiFI₃. With 3 I, a form with a ligand on a neighbouring atom may lie lower. With 3 I, the Zr atom has moved 2.6 Å from its site. With 4 I, the Zr atom has moved 2.7 Å from its site. With 4 I, a ligand is mainly bonded to a neighbouring Zr atom. Its own record lists a doubt.", "r²SCAN+rVV10": 0.17, "HSE06-D3(BJ)": 0.15, "rev-vdW-DF2": 0.23, "ωB97M-V": 0.17}, {"member": "β-ZrF₄(-111)", "note": "[Zr with 3 I] + SiI₄ → [Zr with 4 I] + SiFI₃. With 3 I, a form with a ligand on a neighbouring atom may lie lower. With 4 I, the Zr atom has moved 2.9 Å from its site, and is already partly removed. By DFT, the surface with 4 I on its Zr atom and 4 F fewer is metastable by about 0.3 eV.", "r²SCAN+rVV10": 0.34, "HSE06-D3(BJ)": 0.16, "rev-vdW-DF2": 0.13, "RPBE": -0.62, "ωB97M-V": 0.39}, {"member": "β-ZrF₄(100)", "note": "[Zr with 3 I] + SiI₄ → [Zr with 4 I] + SiFI₃. With 3 I, a form with a ligand on a neighbouring atom may lie lower. With 3 I, a ligand is mainly bonded to a neighbouring Zr atom. With 4 I, a form with a ligand on a neighbouring atom may lie lower. With 4 I, 1 I lies under the surface, and no way there was calculated. So that state's energy isn't that of binding on top.", "r²SCAN+rVV10": 0.52, "HSE06-D3(BJ)": 0.39, "rev-vdW-DF2": 0.29, "RPBE": -0.1, "ωB97M-V": 0.59}, {"member": "β-ZrF₄(100) with one added ZrF₄ unit", "note": "[Zr with 3 I] + SiI₄ → [Zr with 4 I] + SiFI₃. It starts from a rebuilt surface, 0.06 eV below the prepared one in r²SCAN+rVV10, in which the Zr atom has 6 F as neighbours. HSE06-D3(BJ), rev-vdW-DF2 and above all RPBE put the prepared surface below the rebuilt one, which shifts their values wherever only one side is rebuilt. With 3 I, a form with a ligand on a neighbouring atom may lie lower. With 3 I, 1 of the surface's own F has gone to a new site, and that state's energy includes this, on which the methods can differ much. With 4 I, a form with a ligand on a neighbouring atom may lie lower. With 4 I, the Zr atom has moved 3.7 Å from its place in the rebuilt surface, and is already partly removed.", "r²SCAN+rVV10": 0.07, "HSE06-D3(BJ)": -0.04, "rev-vdW-DF2": 0.02, "RPBE": -0.32, "ωB97M-V": 0.09}]}, {"quantity": "the energy of the whole removal from this site by that reagent, in eV", "methods_and_checks": ["A model of a step in thermal atomic layer etching. Materials and reagents are varied systematically, so this pair needn't be a known or workable etch. Each value is the energy of its equation's right side less the left, so a large positive one is a very unfavourable step. What isn't in square brackets is a gas. Each gas is the one written molecule, though some would condense or form dimers, as those of Al and Ga do strongly. Plane-wave PAW DFT, with no zero-point terms. Learned potentials proposed the structures, r²SCAN+rVV10 converged them, and any other method is a single point on those. RPBE has no dispersion term, so can put a state that dispersion binds, as it does a large adsorbed molecule, far too high. This sort missed our check against the temperatures at which chlorosilanes and TiCl₄ begin to etch fluoride powders, which tests only an order. Over 17 cases, the energy of an atom's whole removal from one flat face in r²SCAN+rVV10 put 28 of 38 like pairs (74%) in the measured order, where the mark was 75% and chance gives 50%. Those cases rest on seven slabs, and no other ligand or sort of surface was tested. With two or more ligands on the atom, one search alone can miss a far lower form. "], "members": [{"member": "amorphous ZrF₄", "note": "[surface] + 4 SiI₄ → [vacancy] + ZrI₄ + 4 SiFI₃. Its own record lists a doubt.", "r²SCAN+rVV10": 1.83, "HSE06-D3(BJ)": 1.98, "rev-vdW-DF2": 1.71, "RPBE": 0.8, "ωB97M-V": 2.06}, {"member": "β-ZrF₄(-111)", "note": "[surface] + 4 SiI₄ → [vacancy] + ZrI₄ + 4 SiFI₃.", "r²SCAN+rVV10": 1.6, "HSE06-D3(BJ)": 1.66, "rev-vdW-DF2": 1.34, "RPBE": -0.01, "ωB97M-V": 1.82}, {"member": "β-ZrF₄(100)", "note": "[surface] + 4 SiI₄ → [vacancy] + ZrI₄ + 4 SiFI₃.", "r²SCAN+rVV10": 2.3, "HSE06-D3(BJ)": 2.34, "rev-vdW-DF2": 1.88, "RPBE": 0.12, "ωB97M-V": 2.57}, {"member": "β-ZrF₄(100) with one added ZrF₄ unit", "note": "[surface] + 4 SiI₄ → [vacancy] + ZrI₄ + 4 SiFI₃. It starts from a rebuilt surface, 0.06 eV below the prepared one in r²SCAN+rVV10, in which the Zr atom has 6 F as neighbours. HSE06-D3(BJ), rev-vdW-DF2 and above all RPBE put the prepared surface below the rebuilt one, which shifts their values wherever only one side is rebuilt.", "r²SCAN+rVV10": 0.95, "ωB97M-V": 1.2}]}]}